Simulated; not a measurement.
{"formula": "(NH4)2NaCrF6", "space_group": "Fm-3m", "property": "electronic permittivity and Born charges", "method": {"name": "HSE06 perturbation theory, with the ions held, on the structure from r²SCAN+U (U = 1 eV on Cr), in its magnetic order", "program": "dft", "known_error": "In our tests of HSE06 on 15 magnetic insulators, beside four in which it gave no value or didn't finish, the electronic permittivity was typically 6% from the measured one, and no crystal's mean error was much over 10%, except in two compounds of Eu, whose values were 20 and 51% too high, but no tested crystal was molecular or hydrogen-bonded."}, "notes": ["The indices and the reflectance, at normal incidence, hold well below the gap and above the vibrations, and the polarisability is by Clausius and Mossotti's relation.", "Tensors have x along a and y in the plane of a and b, and a Born tensor is that of the atom at its site's listed position, with a row for each direction of the field.", "The remaining notes are on the crystal's structure and ground state.", "In our tests on five chlorides and bromides, the gap in r²SCAN with a U was up to 1.5 eV too narrow. We have tested no fluoride, whose gap may be several eV too narrow.", "r²SCAN+U can choose the wrong magnetic order, or give one to a crystal that really has none."], "caution": "Some of these results are doubtful; see the notes after them.", "values": {"electronic_permittivity": 2.12, "refractive_index": 1.46, "principal_refractive_indices": [1.455, 1.455, 1.455], "birefringence": 0.0, "reflectance_below_the_gap": 0.034, "electronic_polarisability_Å3_per_formula_unit": 9.87, "electronic_permittivity_tensor": [[2.12, 0, 0], [0, 2.12, 0], [0, 0, 2.12]], "born_charges_e": [{"site": "Na", "mean": 1.2}, {"site": "Cr", "mean": 2.84}, {"site": "N", "mean": -0.49}, {"site": "H", "mean": 0.44, "tensor": [[0.44, 0.14, 0.14], [0.14, 0.44, 0.14], [0.14, 0.14, 0.44]]}, {"site": "F", "mean": -1.09, "tensor": [[-1.54, 0, 0], [0, -0.86, 0], [0, 0, -0.86]]}]}, "structure": {"cell": {"a": 8.476}, "sites": [["Na", "4a", 0, 0, 0], ["Cr", "4b", 0.5, 0.5, 0.5], ["N", "8c", 0.25, 0.25, 0.25], ["H", "32f", 0.3195, 0.3195, 0.3195], ["F", "24e", 0.2744, 0, 0]], "relaxed_in": "r²SCAN+U (U = 1 eV on Cr)", "starting_structure": "a calculated one from the Materials Project"}, "ground_state": {"method": "r²SCAN+U", "program": "dft", "energy_above_hull_meV_per_atom": 0, "magnetic_order": "ferromagnetic", "kind_of_order_is_decided_in_this_method": false}, "notes_on_the_results": {"notes": ["The structure's stability wasn't tested in HSE06. In r²SCAN+U a vibration at Γ is imaginary, at 320i cm⁻¹.", "The remaining notes are on the crystal's structure and ground state.", "The magnetic order is undecided, since the lowest states are too close to rank with confidence.", "The gap depends on the order: in r²SCAN+U and on the same k-points, another state, with opposed spins and no net moment, has a gap that is 0.07 eV wider."]}, "run_times": {"this_property": ["HSE06 single point (18 atoms, 16 k-points, spin-polarised): 11 s on 16 vCPUs (AMD EPYC).", "HSE06 DFPT permittivity and Born charges with their ground state (18 atoms, 16 k-points, further k-points of its own for the field's response, spin-polarised): 58 s on 16 vCPUs (AMD EPYC).", "Together these used 18 vCPU-minutes."]}}